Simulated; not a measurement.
{"property": "hyperfine couplings of a paramagnetic defect, as ESR and ENDOR would see them", "host": "silicon", "formula": "Si", "defect": "Au on a site of Si next to an interstitial vanadium (V, which isn't a vacancy)", "symbol": "Au_Si–V_i", "charge": 1, "spin_S": "1/2", "method": "Every coupling is calculated by DFT, and not measured, in the plane-wave PAW program VASP 6.6.1 (a patched build), with the tensors as in Szász, Hornos, Marsman and Gali (Phys. Rev. B 88, 075202). Each is under its method's name: the screened hybrid HSE06; DD-PBE0, an unscreened hybrid with a share of 1/ε∞ = 0.089 of exact exchange (with ε∞ from HSE06 in our DFT code); the meta-GGA r²SCAN; or the GGA PBEsol. With less exact exchange a trapped carrier tends to spread further. The cell has 216 sites, on r²SCAN's lattice from our DFT code, with the Γ point alone, a cutoff of 400 eV and the PAW files Au, Si_GW and V_pv. The starting structure and the spin came from an earlier search over sites, shapes and spins, in r²SCAN and HSE06 in our DFT code. HSE06 relaxed it at that spin, aiming at forces under 0.05 eV/Å. Each method was then made self-consistent at that one structure and spin, from HSE06's orbitals. To show the one k-point's error, which is probably smaller in the hybrids, PBEsol was also run on a 2×2×2 Monkhorst–Pack mesh. The contact term includes VASP's perturbative term for the core's polarisation at Au and V, which VASP finds with a GGA's potential in every method. It leaves out the frozen core's polarisation at Si. No quadrupole coupling is given for Au, as the field gradient there depends too much on the PAW file or on spin–orbit coupling. The calculation is scalar-relativistic, with no spin–orbit coupling, and so has no g shift and no orbital term. It has no vibrations either. Nuclear spins, moments and abundances are from EasySpin's table, after Stone (IAEA INDC(NDS)-0658 and 0650). For V the quadrupole moment is from Stone's later table (INDC(NDS)-0833).", "lab_check": "For transition-metal guests' own nuclei, the method missed its check against 28 measured couplings: HSE06's median error in a coupling's size was 39%, with 8 within 30%. DD-PBE0's was 39%, r²SCAN's 51% and PBEsol's 48%. Even the 16 d³ and d⁵ ions of V to Fe, which have little orbital moment, were all too small in size in HSE06, by 30 to 57%. The 5 d⁷ and d⁸ ions of Co, Ni and Cu, whose orbital term is left out, were all too large, by 15 to 216%. For nuclei other than transition-metal guests' own, the method passed its check against 73 measured couplings of 45 centres: HSE06's median error in a coupling's size was 7%, with 65 within 30%. DD-PBE0's was 7%, r²SCAN's 10% and PBEsol's 19%. HSE06's median error in 16 measured quadrupole couplings' sizes was 8%, and 58 of 71 centres had the point group of their source's model. Signs weren't checked, and many of the measured values were read from abstracts or from others' tables. Another 8 measured centres have no finished calculation.", "known_error": "In tests in HSE06 on a few centres, the largest coupling of the atom with the most spin changed by up to 7% in a cell twice as large (5 centres, in SiC, AlN, Si₃N₄ and HfO₂), by up to 3% with a higher cutoff and finer grids (9 centres), and by under 1% when relaxed further (10). In the first two of those tests, weaker couplings changed by up to 11% and 6%. All of those were at the Γ point. For five more centres in smaller cells of InGaZnO₄, In₂O₃ and ZnO, three of them at a mean-value point, the higher cutoff and finer grids changed none by over 4%. In narrower gaps the spin reaches further, and the errors are larger: for Se⁺ in Si, in PBEsol, 512 sites on a mesh changed the nearest Si's coupling by about 20%, and a weaker one by over a factor of two. Each PAW file was tested on a few small radicals or free ions, against all-electron X2C in PySCF in the same functional, with the coupling's operator by our own code. Each isotope below has VASP's error in a for the worst test with s-like spin, and for the worst with pure p or d spin, whose a comes from polarisation alone, where there was such a test. Those errors are percentages of the all-electron HSE06 value, and a positive one lies on the side away from zero. With p or d spin, much of r²SCAN's and PBEsol's difference from HSE06 in a is this error in the core's treatment, so b and the atoms' spins compare the functionals more fairly. The field gradients weren't tested in that way. Quadrupole couplings of B, Zn, Ga, Ge and In may be somewhat off. Searching 61 defects again, with three times the random moves, found a lower state at 7 of their 183 stable charges (4%).", "definitions": "Couplings are for H = S·A·I, with the state's whole spin S, and include the sign of the isotope's magnetic moment. The isotropic part a is the contact term. The axial part b is half of the dipolar principal value of largest size, so an axial tensor has a + 2b along its axis and a − b across it. At g = 2, 28.0 MHz splits a line by 1 mT. Vzz is the electric field gradient's principal value of largest size, and η is |Vxx − Vyy|/|Vzz|. In the methods other than HSE06, b and Vzz are from the principal values whose axes lie nearest to HSE06's. An atom's spin is the net spin, in electrons, of all the space that is nearer to it than to any other atom, so a vacancy's is shared among its neighbours. The parts by angular momentum are those within its PAW sphere, which misses much of a diffuse orbital and can take in some of a neighbour's. Places are in Å from the defect's middle. They and the axes are in the Cartesian frame of the primitive cell below. A small v is a vacancy.", "notes": ["Another state, with S = 3/2, was relaxed too, and in HSE06 lies 0.05 eV above this one, which is too close to tell which is the ground state.", "In HSE06 the opposed spins add to -1.41, with up to -0.28 on one atom. If that is a further unpaired electron, and not just polarisation, one determinant isn't a pure spin state, and these couplings lack the projection on to one, which can change them by a third or more.", "Spin lies in the d shell of Au and V. Except in high-spin d⁵ and octahedral d³, the missing orbital term can change its couplings by up to a factor of three, or even their sign."], "structure_in_HSE06": {"in_words": "One Au lies on a 4-fold site of Si, with 4 Si at 2.40 to 2.46 Å and 1 V at 2.75 Å. One V lies between the sites, with 9 Si at 2.43 to 2.77 Å and 1 Au at 2.75 Å. Those two atoms are 2.75 Å apart.", "atoms_as_element_x_y_z_spin": ["Au -1.38 -0.01 0.01 -0.28", "V 1.38 0.01 -0.01 2.24", "Si -2.85 -1.35 1.35 -0.19", "Si -2.83 1.34 -1.35 -0.19", "Si 0.02 1.44 1.42 -0.15", "Si 0.02 -1.42 -1.44 -0.15", "Si 2.81 1.43 -1.43 0.02", "Si 2.80 -1.42 1.42 0.02", "Si 4.12 0.01 -0.01 0.06", "Si 1.40 2.77 0.00 0.03", "Si 1.39 0.00 -2.77 0.03", "Si 1.39 0.01 2.76 0.03", "Si 1.39 -2.76 -0.01 0.03"]}, "spin_on_all_atoms_by_element": {"HSE06": {"Au": -0.28, "Si": -0.96, "V": 2.25}, "DD-PBE0": {"Au": -0.22, "Si": -0.58, "V": 1.8}, "r²SCAN": {"Au": -0.24, "Si": -0.71, "V": 1.95}, "PBEsol": {"Au": -0.11, "Si": -0.01, "V": 1.12}, "PBEsol on the mesh": {"Au": -0.15, "Si": -0.19, "V": 1.34}}, "isotopes": {"⁵¹V": {"I": "7/2", "γ/2π_MHz/T": 11.213, "Q_barn": -0.052, "natural_abundance_percent": 99.75, "tests_on_radicals": {"with pure d spin": {"all_electron_a_in_HSE06_MHz": -278, "VASP's_error_percent": {"HSE06": 1, "PBEsol": 5}}}}, "¹⁹⁷Au": {"I": "3/2", "γ/2π_MHz/T": 0.741, "Q_barn": 0.547, "natural_abundance_percent": 100.0, "tests_on_radicals": {"with pure d spin": {"all_electron_a_in_HSE06_MHz": -179, "VASP's_error_percent": {"HSE06": -9, "PBEsol": 14}}, "with s-like spin": {"all_electron_a_in_HSE06_MHz": 2786, "VASP's_error_percent": {"HSE06": 5, "r²SCAN": 8, "PBEsol": 12}}, "VASP's_error_in_b_in_HSE06_percent": 25}}, "²⁹Si": {"I": "1/2", "γ/2π_MHz/T": -8.465, "natural_abundance_percent": 4.6832, "tests_on_radicals": {"with s-like spin": {"all_electron_a_in_HSE06_MHz": -416, "VASP's_error_percent": {"HSE06": 1, "r²SCAN": -5, "PBEsol": 2}}, "with pure p spin": {"all_electron_a_in_HSE06_MHz": -145, "VASP's_error_percent": {"HSE06": 3, "r²SCAN": -15, "PBEsol": 8}}, "VASP's_error_in_b_in_HSE06_percent": -1}}}, "about_the_shells": "No symmetry was imposed on the runs. The approximate point group has those of the crystal's operations that keep the nearby atoms within 0.07 Å (0.2 Å in a flexible network, if its bonds match), and the main spins and their couplings within 15%, in HSE06 or on a mesh if one was run. Spins and tensors are averaged over it, since the supercell and its k-point often have less symmetry than the defect. Where they split like nuclei by more than that, the group found is too low. A shell is the nuclei of one element that lie about as far from the defect's middle and whose principal values match within about 5% of the largest, by symmetry or by chance. Its values are their mean, and its place, neighbours and axis are those of one of them. Only the defect's own atoms, those with the most spin and the most strongly coupled are given, and none that lies nearly as close to the defect's image in the next cell. The values are for one frozen structure, whose spin can be gathered on fewer atoms than ESR finds. A real centre that hops or tunnels between like distortions shows their average, and one on another of the host's sites may differ.", "approximate_point_group": "C2v", "shells": [{"nucleus": "⁵¹V", "count": 1, "role": "the defect's own and the one with the most spin in HSE06", "place_Å": "1.38 0.01 -0.01", "neighbours": "9 Si at 2.43 to 2.77 Å and 1 Au at 2.75 Å", "spin_on_each_atom": {"HSE06": 2.245, "DD-PBE0": 1.799, "r²SCAN": 1.948, "PBEsol": 1.12, "PBEsol on the mesh": 1.336}, "spin_in_its_sphere_in_HSE06": {"s": 0.019, "p": 0.021, "d": 2.059}, "isotropic_a_MHz": {"HSE06": -170, "DD-PBE0": -137, "PBEsol": -91.7, "PBEsol on the mesh": -106}, "core's_part_of_a_in_HSE06_MHz": -535, "axial_b_MHz": {"HSE06": 18.6, "DD-PBE0": 28.8, "r²SCAN": 20.2, "PBEsol": 30.0, "PBEsol on the mesh": 33.1}, "principal_values_in_HSE06_MHz": [-207, -170, -133], "quadrupole_coupling_eQVzz/h_MHz": {"HSE06": 4.45, "DD-PBE0": 4.39, "r²SCAN": 4.36, "PBEsol": 3.99, "PBEsol on the mesh": 3.74}, "η_in_HSE06": 0.31}, {"nucleus": "¹⁹⁷Au", "count": 1, "role": "the defect's own", "caution": "Some of these results are doubtful; see the notes after them.", "place_Å": "-1.38 -0.01 0.01", "from_the_nearest_atom_with_the_most_spin_Å": 2.75, "neighbours": "4 Si at 2.40 to 2.46 Å and 1 V at 2.75 Å", "spin_on_each_atom": {"HSE06": -0.285, "DD-PBE0": -0.218, "r²SCAN": -0.237, "PBEsol": -0.107, "PBEsol on the mesh": -0.146}, "spin_in_its_sphere_in_HSE06": {"s": 0.003, "p": -0.144, "d": -0.049}, "isotropic_a_MHz": {"HSE06": 50.1, "DD-PBE0": 27.6, "r²SCAN": 50.5, "PBEsol": 1.87, "PBEsol on the mesh": 7.25}, "core's_part_of_a_in_HSE06_MHz": 4.3, "axial_b_MHz": {"HSE06": -11.8, "DD-PBE0": -11.6, "r²SCAN": -11.5, "PBEsol": -7.18, "PBEsol on the mesh": -8.66}, "principal_values_in_HSE06_MHz": [73.2, 50.7, 26.5], "notes_on_the_results": {"caution": ["Between the one k-point and the mesh, PBEsol differs by over a third in this shell's largest hyperfine coupling, so every method is rough there."]}}, {"nucleus": "²⁹Si", "count": 2, "caution": "Some of these results are doubtful; see the notes after them.", "place_Å": "-2.85 -1.35 1.35", "from_the_nearest_atom_with_the_most_spin_Å": 4.65, "neighbours": "3 Si at 2.33 to 2.36 Å and 1 Au at 2.40 Å", "spin_on_each_atom": {"HSE06": -0.191, "DD-PBE0": -0.161, "r²SCAN": -0.174, "PBEsol": -0.085, "PBEsol on the mesh": -0.111}, "spin_in_its_sphere_in_HSE06": {"s": -0.011, "p": -0.07, "d": -0.004}, "isotropic_a_MHz": {"HSE06": 87.3, "DD-PBE0": 65.5, "r²SCAN": 80.9, "PBEsol": 26.7, "PBEsol on the mesh": 52.3}, "axial_b_MHz": {"HSE06": 22.2, "DD-PBE0": 18.9, "r²SCAN": 20.3, "PBEsol": 10.5, "PBEsol on the mesh": 12.7}, "principal_values_in_HSE06_MHz": [132, 66.2, 63.9], "axis_of_b_in_HSE06": "0.50 0.61 -0.61", "notes_on_the_results": {"caution": ["Between the one k-point and the mesh, PBEsol differs by over a third in this shell's largest hyperfine coupling, so every method is rough there."]}}, {"nucleus": "²⁹Si", "count": 2, "place_Å": "0.02 1.44 1.42", "from_the_nearest_atom_with_the_most_spin_Å": 2.43, "neighbours": "3 Si at 2.35 to 2.39 Å, 1 V at 2.43 Å and 1 Au at 2.46 Å", "spin_on_each_atom": {"HSE06": -0.146, "DD-PBE0": -0.084, "r²SCAN": -0.106, "PBEsol": -0.029, "PBEsol on the mesh": -0.036}, "spin_in_its_sphere_in_HSE06": {"s": -0.011, "p": -0.069, "d": 0.005}, "isotropic_a_MHz": {"HSE06": 92.9, "DD-PBE0": 56.7, "r²SCAN": 79.2, "PBEsol": 24.9, "PBEsol on the mesh": 34.7}, "axial_b_MHz": {"HSE06": 18.2, "DD-PBE0": 11.2, "r²SCAN": 13.5, "PBEsol": 4.55, "PBEsol on the mesh": 6.09}, "principal_values_in_HSE06_MHz": [129, 77.1, 72.2], "axis_of_b_in_HSE06": "0.54 0.59 0.59"}, {"nucleus": "²⁹Si", "count": 2, "caution": "Some of these results are doubtful; see the notes after them.", "place_Å": "2.81 1.43 -1.43", "from_the_nearest_atom_with_the_most_spin_Å": 2.47, "neighbours": "4 Si at 2.33 to 2.42 Å and 1 V at 2.47 Å", "spin_on_each_atom": {"HSE06": 0.021, "DD-PBE0": 0.036, "r²SCAN": 0.028, "PBEsol": 0.041, "PBEsol on the mesh": 0.041}, "spin_in_its_sphere_in_HSE06": {"s": -0.006, "p": -0.015, "d": 0.012}, "isotropic_a_MHz": {"HSE06": 48.2, "DD-PBE0": 32.1, "r²SCAN": 45.1, "PBEsol": 8.96, "PBEsol on the mesh": 17.0}, "axial_b_MHz": {"HSE06": 1.55, "DD-PBE0": 1.84, "r²SCAN": 2.23, "PBEsol": 1.85, "PBEsol on the mesh": 1.79}, "principal_values_in_HSE06_MHz": [51.4, 47.4, 45.9], "axis_of_b_in_HSE06": "0.00 0.71 0.71", "notes_on_the_results": {"caution": ["Between the one k-point and the mesh, PBEsol differs by over a third in this shell's largest hyperfine coupling, so every method is rough there."]}}, {"nucleus": "²⁹Si", "count": 2, "place_Å": "-2.74 4.08 -4.08", "from_the_nearest_atom_with_the_most_spin_Å": 7.07, "neighbours": "4 Si at 2.36 to 2.37 Å", "spin_on_each_atom": {"HSE06": -0.034, "DD-PBE0": -0.032, "r²SCAN": -0.034, "PBEsol": -0.021, "PBEsol on the mesh": -0.025}, "spin_in_its_sphere_in_HSE06": {"s": -0.003, "p": -0.013, "d": -0.001}, "isotropic_a_MHz": {"HSE06": 25.3, "DD-PBE0": 23.0, "r²SCAN": 27.7, "PBEsol": 17.0, "PBEsol on the mesh": 20.7}, "axial_b_MHz": {"HSE06": 4.48, "DD-PBE0": 4.21, "r²SCAN": 4.39, "PBEsol": 2.95, "PBEsol on the mesh": 2.97}, "principal_values_in_HSE06_MHz": [34.3, 21.2, 20.5], "axis_of_b_in_HSE06": "-0.50 0.61 -0.61"}, {"nucleus": "²⁹Si", "count": 2, "place_Å": "-1.43 -2.68 2.68", "from_the_nearest_atom_with_the_most_spin_Å": 4.73, "neighbours": "4 Si at 2.36 to 2.37 Å", "spin_on_each_atom": {"HSE06": -0.04, "DD-PBE0": -0.036, "r²SCAN": -0.034, "PBEsol": -0.021, "PBEsol on the mesh": -0.029}, "spin_in_its_sphere_in_HSE06": {"s": -0.003, "p": -0.01, "d": -0.004}, "isotropic_a_MHz": {"HSE06": 21.5, "DD-PBE0": 19.2, "r²SCAN": 22.1, "PBEsol": 13.9, "PBEsol on the mesh": 18.1}, "axial_b_MHz": {"HSE06": 4.26, "DD-PBE0": 3.71, "r²SCAN": 3.74, "PBEsol": 2.03, "PBEsol on the mesh": 2.7}, "principal_values_in_HSE06_MHz": [30.0, 18.3, 16.2], "axis_of_b_in_HSE06": "-0.51 0.61 -0.61"}, {"nucleus": "²⁹Si", "count": 2, "place_Å": "4.13 -2.77 2.77", "from_the_nearest_atom_with_the_most_spin_Å": 4.81, "neighbours": "4 Si at 2.34 to 2.36 Å", "spin_on_each_atom": {"HSE06": 0.015, "DD-PBE0": 0.016, "r²SCAN": 0.014, "PBEsol": 0.013, "PBEsol on the mesh": 0.016}, "spin_in_its_sphere_in_HSE06": {"s": 0.003, "p": 0.004, "d": 0.001}, "isotropic_a_MHz": {"HSE06": -24.9, "DD-PBE0": -24.6, "r²SCAN": -26.9, "PBEsol": -18.6, "PBEsol on the mesh": -22.0}, "axial_b_MHz": {"HSE06": -2.09, "DD-PBE0": -2.06, "r²SCAN": -1.97, "PBEsol": -1.51, "PBEsol on the mesh": -1.91}, "principal_values_in_HSE06_MHz": [-29.1, -22.9, -22.8], "axis_of_b_in_HSE06": "0.56 -0.59 0.59"}], "agreement_between_methods": {"about": "Each is against HSE06. The overlap is 1 − Σ|s − s′|/Σ(|s| + |s′|) over all atoms, and is 1 where their spins are the same. The counts and the mean are over the shells above that have a principal value of 5 MHz or more in HSE06, and the mean is of the changes' sizes, in the principal value whose axis lies nearest to that of HSE06's largest.", "DD-PBE0": {"overlap_of_the_atoms'_spins": 0.88, "shells_with_the_same_sign_of_a": "8 of 8", "same_strongest_shell": true, "mean_change_in_the_largest_principal_value_percent": 20}, "r²SCAN": {"overlap_of_the_atoms'_spins": 0.92, "shells_with_the_same_sign_of_a": "8 of 8", "same_strongest_shell": false, "mean_change_in_the_largest_principal_value_percent": 15}, "PBEsol": {"overlap_of_the_atoms'_spins": 0.64, "shells_with_the_same_sign_of_a": "8 of 8", "same_strongest_shell": true, "mean_change_in_the_largest_principal_value_percent": 54}}, "host_crystal": {"space_group": "Fd-3m", "primitive_cell_Å": ["0.0000 2.7221 -2.7221", "-2.7221 -2.7221 0.0000", "0.0000 2.7221 2.7221"], "supercell_matrix": [[-3, -6, -3], [-3, 0, 3], [-3, 0, -3]], "nearest_image_Å": 16.3}, "run_times": ["a rough start in PBEsol or PBEsol+U, an HSE06 relaxation, and the couplings in HSE06 and then in the three other methods, and in PBEsol on a mesh, in VASP (217 atoms): 8,840 s on 32 vCPUs (AMD EPYC).", "a rough start in PBEsol or PBEsol+U and an HSE06 relaxation of the other state, in VASP (217 atoms): 5,876 s on 32 vCPUs (Intel Xeon)."]}